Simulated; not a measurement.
{"formula": "K2Si4O9", "space_group": "P6_3/m", "property": "band gap under pressure", "method": {"name": "r²SCAN, from cells of slightly less and more volume with the shape and atoms relaxed, at 0 K", "program": "dft", "known_error": "In our tests of r²SCAN on nine mostly stiff crystals without moments, the gap's dE/d ln V was on average 1.0 eV from the measured one and its dE/dP 7 meV per GPa, though a soft crystal's error per GPa can be many times that."}, "notes": ["The remaining notes are on the crystal's structure and ground state.", "The measured crystal that matches it was made under high pressure, and may be only metastable at normal pressure.", "The gap in r²SCAN is typically 20 to 30% too narrow, by our tests."], "values": {"gap_slope_with_pressure_meV_per_GPa": 67.7, "gap_slope_with_log_volume_eV": -6.61, "least_direct_gap_slope_with_log_volume_eV": -6.13, "hydrostatic_bulk_modulus_GPa": 97.5}, "structure": {"cell": {"a": 6.615, "c": 9.532}, "sites": [["K", "4f", "1/3", "2/3", 0.0569], ["Si", "2b", 0, 0, 0], ["Si", "6h", 0.3652, 0.1307, 0.25], ["O", "6h", 0.4907, 0.4173, 0.25], ["O", "12i", 0.0212, 0.7896, 0.6061]], "relaxed_in": "r²SCAN", "starting_structure": "a measured one from the Crystallography Open Database"}, "ground_state": {"method": "r²SCAN", "program": "dft", "energy_above_hull_meV_per_atom": 0, "band_gap_eV": 5.57, "magnetic_order": "none"}, "notes_on_the_results": {"notes": ["With 2% less and more volume (steps of 0.02 in ln V), and the shape and atoms relaxed, the pressure changes by +2.05 and −1.85 GPa, which is a bulk modulus of 97.5 GPa. Each 1% of volume changes a by 0.42% and c by 0.17%.", "The r²SCAN gap changes by +132 meV when squeezed and by −133 meV when stretched, so dE/d ln V is −6.61 eV and dE/dP is 67.7 meV per GPa.", "The least direct gap changes by +122 meV when squeezed and by −123 meV when stretched, so its dE/d ln V is −6.13 eV and its dE/dP is 62.9 meV per GPa."]}, "run_times": {"this_property": ["r²SCAN relaxation in a fixed cell, 5 runs (30 atoms, 144 k-points): from 13 s (2 steps) to 39 s (6 steps) on 16 vCPUs (Intel Xeon), summing to 2.1 min.", "r²SCAN single point with band energies, 3 runs (30 atoms, 48 k-points, bands at 42 k-points): 8 to 18 s each on 16 vCPUs (Intel Xeon), summing to 38 s.", "Together these used 44 vCPU-minutes."]}}